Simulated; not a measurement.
{"formula": "RbTl2MoCl8", "space_group": "P2/m", "property": "refractive index and optical absorption", "method": {"name": "r²SCAN+U+rVV10 by independent particles, moved to HSE06's gap, without excitons, local fields, phonons or spin–orbit coupling", "program": "dft", "known_error": "We have no test on magnets, and in our tests on 54 other crystals with direct gaps over 1.2 eV, it missed the refractive index measured below the gap by 3% on average."}, "notes": ["In a magnet one shift for all transitions is crude, and those within an ion's own shell, which colour many such crystals, are missing. With Tl, spin–orbit coupling could lower the edge by anything from almost nothing to about 1.2 eV, and no value from this spectrum is corrected for that. If p, d or f levels of Tl form a band edge, spin–orbit coupling mixes them, which can brighten a weak or forbidden transition, though not one that parity forbids, and can shrink the spread between polarisations.", "Spin–orbit coupling, which is left out, may change the gap and this spectrum.", "The onsets share the error of HSE06's gap. In our one test on a magnet of a 4d or 5d metal HSE06's gap was about 2 eV wider than the measured one, and in 44 magnetic insulators of 3d metals it missed by 0.7 eV on average.", "The remaining notes are on the crystal's structure and ground state.", "r²SCAN+U+rVV10 can choose the wrong magnetic order, or give one to a crystal that really has none."], "caution": "Some of these results are doubtful; see the notes after them.", "values": {"refractive_index_at_long_wavelengths": 2.69, "electronic_permittivity": 7.26, "refractive_index_at_589_nm": 2.01, "refractive_index_at_589_nm_by_polarisation": {"along c": 1.14, "perpendicular to the bc plane": 2.25, "along b": 2.54}, "birefringence_at_long_wavelengths": 1.028, "birefringence_at_589_nm": 1.406, "abbe_number": null, "onset_of_direct_absorption_at_1_per_μm_eV": 0.72, "onset_above_band_gap_eV": 0.1, "onset_of_direct_absorption_at_10_per_μm_eV": 0.78, "direct_absorption_at_589_nm_per_μm": 12, "efficiency_of_an_ideal_solar_cell_0.5_μm_thick_by_direct_absorption_percent": 18.9}, "structure": {"cell": {"a": 5.891, "b": 8.941, "c": 6.958, "beta": 113.23}, "sites": [["Rb", "1a", 0, 0, 0], ["Tl", "2k", 0, 0.2491, 0.5], ["Mo", "1b", 0, 0.5, 0], ["Cl", "2m", 0.2972, 0, 0.6894], ["Cl", "2n", 0.2405, 0.5, 0.7866], ["Cl", "4o", 0.2585, 0.3065, 0.2325]], "relaxed_in": "r²SCAN+U+rVV10 (U = 2.7 eV on Mo)", "starting_structure": "a calculated one from the Alexandria database"}, "ground_state": {"method": "r²SCAN+U+rVV10", "program": "dft", "energy_above_hull_meV_per_atom": 97, "magnetic_order": "antiferromagnetic"}, "notes_on_the_results": {"notes": ["Every transition is moved up by 0.35 eV, which makes the least direct gap 0.72 eV, as in HSE06. The band gap in HSE06 is 0.62 eV, and without phonons nothing is absorbed between the two.", "The transition across r²SCAN+U+rVV10's least direct gap is weak: its Kane energy 2|p|²/m is 0.18 eV, as a mean over polarisations. No transition at that point up to 3.0 eV higher has a mean Kane energy of 1 eV. But absorption is strong just above that gap, so the transition across the least direct gap doesn't describe the edge.", "Some polarisation reaches 1 per μm at 0.72 eV, and at 0.95 eV all of them do, a spread of 0.24 eV. The first polarisation lies along b and the last perpendicular to the bc plane, 90° apart.", "Up to 8 eV, the mean ε₂, smoothed by 0.1 eV, has peaks of 6.3 at 0.9 eV, 2.7 at 3.8 eV and 3.9 at 6.8 eV.", "Light of 589 nm lies above the direct gap, so the index there is the real part of a complex one, which we haven't tested and which can change fast with the wavelength. The mean index rises by 0.0324 from 656 to 486 nm, for an Abbe number of 31.0, which doesn't count, since the crystal absorbs at or near those wavelengths.", "Sunlight (AM1.5G) offers 61.7 mA/cm² above the band gap of 0.62 eV, of which a film 500 nm thick on a mirror, with no reflection at its front, absorbs 59.6 by direct transitions. With only the radiative loss of a perfect absorber with that gap, a film's efficiency would be 18.9%.", "Where absorption is strong near so narrow a direct gap, a small error in that gap changes the index greatly, even at long wavelengths. So the index, the permittivity and any birefringence may be far off.", "The remaining notes are on the crystal's structure and ground state.", "The gap in r²SCAN+U+rVV10 may be too narrow, but a U on Mo or W can also open a gap in a crystal that is really a metal."]}, "run_times": {"this_property": ["HSE06 single point with band energies, 3 runs (24 atoms, 12 k-points, bands at 8 k-points, spin-polarised): 70 s to 2.6 min each on 32 vCPUs (Intel Xeon), summing to 5.0 min.", "PBEsol+U single point, 6 runs (24 atoms, 9 k-points, spin-polarised): 21 to 32 s each on 4 vCPUs (Intel Xeon), summing to 2.7 min.", "PBEsol+U search for the lowest filling of the orbitals (24 atoms, 9 k-points, spin-polarised, light settings): 19 s on 4 vCPUs (Intel Xeon).", "r²SCAN+U+rVV10 single point with independent-particle optics (24 atoms, 72 k-points, 36-point k-mesh for the optics, 235 bands, k·p interpolation between the k-points, spin-polarised): 3.8 min on 16 vCPUs (Intel Xeon).", "r²SCAN+U+rVV10 single point with independent-particle optics (24 atoms, 72 k-points, 1 k-point for the optics, 41 empty bands, spin-polarised): 1.7 min on 16 vCPUs (Intel Xeon).", "Together these used 4.3 vCPU-hours."]}}